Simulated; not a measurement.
{"formula": "Ba2La2MgTi3O12", "space_group": "R-3m", "property": "orbital make-up of the electronic states", "method": {"name": "r²SCAN, with Löwdin's projections of the states", "program": "our DFT code", "known_error": "In our tests on 61 crystals, our DFT code and VASP agreed within 0.05 eV on a centre and 1 point on a share nine times in ten, but another choice of orbitals often changes a share by 10 to 60% of itself, and typically moves a centre by 0.1 eV, or by 0.3 for an early metal's d and 0.7 for a metal's p."}, "notes": ["Our DFT code projects the states on free atoms' orbitals, made orthogonal by Löwdin's method, and our own script averages over energy, so counts and shares are approximate.", "A shell's centre is the mean energy of the middle 80% of its filled states, over all its element's atoms, and its marks are the means around their 10% and 90% points. Its count includes its share of the bonds, so a formally empty shell has one too.", "What a shell has below the lowest energy that is counted, as in the 2s bands of N, O and F, is left out, so its count can be short.", "Energies are from the valence-band top, and states are counted down to −12 eV, or −17 for Ba 5p. A shell may have gaps between its marks, so its centre is a mean and needn't be a level. Weight in a distant band can pull a mark far out, and the centre too.", "The shares of the highest filled and the lowest empty state are means over any states that are degenerate with them. Those within 0.3 eV can differ, since a flatter band nearby can outweigh that state.", "The rest of the states lies in shells that aren't named, such as most elements' outer s, or in no orbital, as between the atoms. Most metals' empty p shells aren't projected on, so their neighbours' counts and shares take in part of that weight.", "The empty d shell of Ba is projected on for the shares, and not for the counts.", "The d shells of Ba and La are wide enough to take in part of the neighbours' states, so their weight in the filled states can be too high.", "The f shell of La is empty in the free atom, so its count is mixed in from other states, and its weight in the filled states depends much on the projection.", "r²SCAN puts the empty f levels of La too low, so their share of the lowest empty states can be too high.", "These states are calculated without spin–orbit coupling, which would split Ba 5p.", "The remaining notes are on the crystal's structure and ground state.", "The gap in r²SCAN is typically 20 to 30% too narrow, by our tests."], "structure": {"cell": {"a": 5.631, "c": 27.176}, "sites": [["Ba", "6c", 0, 0, 0.1244], ["La", "6c", 0, 0, 0.3739], ["Mg", "3a", 0, 0, 0], ["Ti", "3b", 0, 0, 0.5], ["Ti", "6c", 0, 0, 0.2526], ["O", "18h", 0.158, 0.842, 0.7068], ["O", "18h", 0.1618, 0.8382, 0.4565]], "relaxed_in": "r²SCAN", "starting_structure": "a calculated one from the Materials Project"}, "values": {"filled_shells": {"Ba 5p": {"electrons_per_atom": 5.9, "centre_eV": -10.19, "lower_mark_eV": -10.5, "upper_mark_eV": -8.3}, "La 5d": {"electrons_per_atom": 1.1, "centre_eV": -2.55, "lower_mark_eV": -3.9, "upper_mark_eV": -0.9}, "La 4f": {"electrons_per_atom": 0.2, "centre_eV": -1.52, "lower_mark_eV": -3.3, "upper_mark_eV": -0.4}, "Ti 3d": {"electrons_per_atom": 2.0, "centre_eV": -3.08, "lower_mark_eV": -4.1, "upper_mark_eV": -1.6}, "O 2p": {"electrons_per_atom": 5.0, "centre_eV": -2.01, "lower_mark_eV": -3.8, "upper_mark_eV": -0.5}}, "shares_within_0.3_eV_of_the_valence_band_top_percent": {"O 2p": 95, "La 5d": 1, "La 4f": 1, "Ba 5d": 1, "the rest": 1}, "shares_within_0.3_eV_of_the_conduction_band_bottom_percent": {"Ti 3d": 83, "O 2p": 8, "La 5d": 3, "La 4f": 3, "Ba 5d": 2, "the rest": 1}, "shares_of_the_highest_filled_state_percent": {"O 2p": 97, "La 4f": 2, "the rest": 1}, "shares_of_the_lowest_empty_state_percent": {"Ti 3d": 83, "O 2p": 7, "Ba 5d": 4, "La 5d": 2, "La 4f": 1, "the rest": 3}}, "ground_state": {"method": "r²SCAN", "program": "our DFT code", "energy_above_hull_meV_per_atom": 23, "magnetic_order": "none"}, "notes_on_the_results": {"notes": ["The highest energy at which Ba 5p holds most of the states is −9.85 eV, and the next band begins 5.20 eV above that.", "The remaining notes are on the crystal's structure and ground state.", "Another structure of this formula, one from the Materials Project in space group P-1, lies 14 meV per atom below the crystal."]}, "run_times": {"this_property": ["Our DFT code, r²SCAN single point with density of states, 2 runs (20 atoms, 6×6×6 k-mesh, 12×12×12 k-mesh for the density of states): 36 to 38 s each on 16 vCPUs (AMD EPYC).", "Of these, the runs added for the analysis of the shells (methods run: r²SCAN) used 9.6 vCPU-minutes.", "Of these, the runs added for the analysis of the band edges (methods run: r²SCAN) used 10 vCPU-minutes.", "A calculation may also rest on runs that weren't added for it."]}}